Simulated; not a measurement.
{"formula": "BaTm2S4", "space_group": "Pnma", "property": "phonon spectrum", "method": {"name": "harmonic phonons by finite displacements in r²SCAN+rVV10", "program": "Our DFT code for the forces and phonopy 4.13 for the interpolation, with our own scripts for the force constants and sums", "known_error": "In our tests of r²SCAN on insulators without moments, the highest optical frequency at Γ, without any longitudinal shift, was typically 1.3% from the measured one (91 crystals) and the entropy at 298 K 1.2% (62), with nine in ten within about 6 and 4%, but one soft polar mode was 30% too low."}, "notes": ["The force constants are from frozen waves at 8 distinct wavevectors, on a superlattice that is at least 7 Å across.", "The LO–TO splitting is from Born charges and ε∞ found by perturbation theory in our DFT code with r²SCAN.", "The optical frequencies at Γ are without the shift of the longitudinal modes.", "On a superlattice under 10 Å across the displacements may be off by 5% or more, since it has few of the long waves on which they rest.", "The sums over the modes are given whether or not the crystal survives to each temperature, and leave out anharmonicity and thermal expansion.", "The sums also lack the part of the 4f electrons that are held in the core.", "An instability between the calculated wavevectors could be missed, as could a weak one to a uniform strain.", "The Debye temperature is that of a Debye spectrum with the same mean frequency, and can lie far from the usual one, which rests on the sound waves.", "The dispersion's lines are in the reciprocal axes of the conventional cell, and run from Γ up to the wave that doubles the primitive cell. A point with * is interpolated, which is least sure for the lowest branches, and can make a real mode imaginary. At ζ = 0 the longitudinal modes have their shift for that direction. On a superlattice under 10 Å across, a low mode with * can be off by half or more, as one was in our test of HfVGe.", "Wavevectors q are in the reciprocal axes of the conventional cell.", "Our tests of these vibrations against measurement had no crystal with a partly filled 4f shell in the core.", "The remaining notes are on the crystal's structure and ground state.", "Tm is calculated as trivalent, with its 4f electrons held in the core, so their moment and levels are left out. Its PAW file is pslibrary's, regenerated with an added f projector that was set by agreement with VASP.", "Tm's empty 4f level may really lie below the conduction band, and narrow the gap.", "The gap in r²SCAN+rVV10 is usually too narrow, unless a real 4f level lies inside it."], "structure": {"cell": {"a": 12.129, "b": 3.967, "c": 14.312}, "sites": [["Ba", "4c", 0.2415, 0.25, 0.1628], ["Tm", "4c", 0.0655, 0.25, 0.3916], ["Tm", "4c", 0.079, 0.25, 0.899], ["S", "4c", 0.0819, 0.25, 0.5764], ["S", "4c", 0.2933, 0.25, 0.8405], ["S", "4c", 0.3771, 0.25, 0.5232], ["S", "4c", 0.4768, 0.25, 0.283]], "relaxed_in": "r²SCAN+rVV10", "starting_structure": "a calculated one from the Materials Project"}, "values": {"has_imaginary_modes": false, "highest_frequency_cm-1": 337, "optical_frequencies_at_gamma_cm-1": [46, 49, 50, 52, 54, 58, 58, 61, 66, 67, 68, 71, 73, 73, 78, 78, 79, 80, 83, 83, 94, 96, 97, 108, 111, 115, 117, 123, 130, 132, 133, 135, 146, 155, 157, 161, 163, 180, 185, 185, 192, 197, 201, 202, 205, 210, 213, 213, 213, 216, 220, 220, 224, 228, 228, 231, 231, 232, 234, 234, 235, 236, 238, 239, 240, 251, 257, 262, 266, 270, 278, 284, 294, 296, 304, 310, 312, 326, 326, 332, 335], "highest_longitudinal_frequency_at_gamma_cm-1": 337, "frequencies_at_zone_boundary_cm-1": {"q = (0, 0, 1/2)": [27, 27, 31, 31, 52, 52, 56, 56, 59, 59, 62, 62, 65, 65, 68, 68, 69, 69, 78, 78, 82, 82, 89, 89, 97, 97, 112, 112, 117, 117, 124, 124, 135, 135, 140, 140, 157, 157, 164, 164, 182, 182, 195, 195, 201, 201, 206, 206, 209, 209, 217, 217, 219, 219, 224, 224, 227, 227, 228, 228, 234, 234, 237, 237, 238, 238, 242, 242, 261, 261, 267, 267, 279, 279, 295, 295, 307, 307, 309, 309, 329, 329, 336, 336], "q = (1/2, 0, 0)": [31, 31, 33, 33, 53, 53, 55, 55, 57, 57, 61, 61, 62, 62, 71, 71, 77, 77, 79, 79, 82, 82, 86, 86, 97, 97, 107, 107, 111, 111, 126, 126, 135, 135, 142, 142, 153, 153, 167, 167, 184, 184, 194, 194, 197, 197, 200, 200, 211, 211, 217, 217, 222, 222, 225, 225, 229, 229, 231, 231, 235, 235, 237, 237, 239, 239, 242, 242, 258, 258, 263, 263, 283, 283, 293, 293, 306, 306, 313, 313, 326, 326, 333, 333], "q = (1/2, 0, 1/2)": [40, 40, 42, 42, 42, 42, 44, 44, 65, 65, 69, 69, 71, 71, 72, 72, 72, 72, 79, 79, 81, 81, 82, 82, 90, 90, 93, 93, 125, 125, 130, 130, 134, 134, 139, 139, 156, 156, 162, 162, 192, 192, 196, 196, 197, 197, 197, 197, 211, 211, 216, 216, 225, 225, 226, 226, 228, 228, 230, 230, 237, 237, 238, 238, 238, 238, 239, 239, 260, 260, 263, 263, 282, 282, 294, 294, 308, 308, 309, 309, 330, 330, 332, 332], "q = (1/2, 1/2, 0)": [73, 73, 73, 73, 78, 78, 78, 78, 80, 80, 80, 80, 87, 87, 87, 87, 90, 90, 90, 90, 100, 100, 100, 100, 108, 108, 108, 108, 134, 134, 134, 134, 147, 147, 147, 147, 162, 162, 162, 162, 172, 172, 172, 172, 217, 217, 217, 217, 225, 225, 225, 225, 231, 231, 231, 231, 241, 241, 241, 241, 251, 251, 251, 251, 252, 252, 252, 252, 264, 264, 264, 264, 275, 275, 275, 275, 292, 292, 292, 292, 307, 307, 307, 307], "q = (0, 1/2, 0)": [73, 73, 75, 75, 77, 77, 77, 77, 79, 79, 80, 80, 84, 84, 84, 84, 89, 89, 90, 90, 99, 99, 100, 100, 104, 104, 117, 117, 132, 132, 139, 139, 143, 143, 147, 147, 162, 162, 163, 163, 171, 171, 173, 173, 216, 216, 217, 217, 222, 222, 222, 222, 232, 232, 233, 233, 243, 243, 244, 244, 245, 245, 248, 248, 249, 249, 259, 259, 263, 263, 267, 267, 273, 273, 276, 276, 290, 290, 293, 293, 307, 307, 307, 307], "q = (1/2, 1/2, 1/2)": [74, 74, 74, 74, 78, 78, 78, 78, 80, 80, 80, 80, 87, 87, 87, 87, 88, 88, 88, 88, 96, 96, 96, 96, 112, 112, 112, 112, 133, 133, 133, 133, 148, 148, 148, 148, 162, 162, 162, 162, 172, 172, 172, 172, 217, 217, 217, 217, 223, 223, 223, 223, 233, 233, 233, 233, 240, 240, 240, 240, 250, 250, 250, 250, 254, 254, 254, 254, 265, 265, 265, 265, 272, 272, 272, 272, 293, 293, 293, 293, 307, 307, 307, 307], "q = (0, 1/2, 1/2)": [75, 75, 75, 75, 77, 77, 78, 78, 78, 78, 82, 82, 83, 83, 84, 84, 86, 86, 92, 92, 96, 96, 98, 98, 105, 105, 121, 121, 131, 131, 138, 138, 144, 144, 148, 148, 161, 161, 163, 163, 171, 171, 173, 173, 216, 216, 217, 217, 221, 221, 224, 224, 229, 229, 239, 239, 240, 240, 242, 242, 244, 244, 247, 247, 259, 259, 259, 259, 263, 263, 264, 264, 272, 272, 274, 274, 291, 291, 294, 294, 306, 306, 307, 307]}, "dispersion_cm-1": {"(ζ, 0, 0)": {"ζ = 0": [0, 0, 0, 46, 49, 50, 52, 54, 58, 59, 61, 66, 67, 68, 71, 73, 73, 78, 78, 79, 80, 83, 83, 94, 96, 97, 108, 111, 117, 117, 123, 130, 132, 133, 135, 146, 155, 157, 163, 173, 180, 185, 185, 192, 197, 201, 202, 205, 210, 213, 213, 216, 220, 220, 224, 225, 228, 228, 231, 231, 234, 234, 235, 236, 238, 239, 240, 251, 257, 257, 266, 270, 277, 284, 294, 296, 304, 307, 312, 314, 326, 326, 332, 335], "ζ = 1/4*": [16, 18, 30, 43, 46, 51, 52, 54, 56, 59, 59, 65, 66, 69, 72, 72, 77, 78, 80, 80, 80, 83, 83, 84, 98, 100, 103, 108, 117, 117, 122, 127, 133, 135, 139, 145, 153, 158, 161, 172, 184, 184, 188, 192, 196, 200, 200, 206, 208, 211, 216, 218, 221, 222, 223, 226, 227, 230, 231, 231, 232, 235, 235, 236, 238, 239, 239, 252, 254, 258, 265, 267, 279, 285, 293, 295, 305, 307, 312, 314, 326, 326, 332, 334], "ζ = 1/2": [31, 31, 33, 33, 53, 53, 55, 55, 57, 57, 61, 61, 62, 62, 71, 71, 77, 77, 79, 79, 82, 82, 86, 86, 97, 97, 107, 107, 111, 111, 126, 126, 135, 135, 142, 142, 153, 153, 167, 167, 184, 184, 194, 194, 197, 197, 200, 200, 211, 211, 217, 217, 222, 222, 225, 225, 229, 229, 231, 231, 235, 235, 237, 237, 239, 239, 242, 242, 258, 258, 263, 263, 283, 283, 293, 293, 306, 306, 313, 313, 326, 326, 333, 333]}, "(0, ζ, 0)": {"ζ = 0": [0, 0, 0, 46, 49, 50, 52, 54, 58, 58, 61, 66, 67, 68, 71, 73, 73, 78, 78, 79, 80, 83, 83, 94, 96, 97, 108, 111, 115, 117, 123, 130, 132, 133, 135, 146, 155, 157, 161, 163, 180, 185, 185, 197, 201, 202, 205, 210, 213, 213, 213, 216, 219, 220, 224, 228, 228, 231, 231, 231, 234, 234, 235, 236, 238, 239, 240, 251, 257, 262, 266, 270, 278, 284, 294, 296, 304, 310, 310, 312, 326, 326, 332, 335], "ζ = 1/4*": [51, 52, 61, 63, 65, 68, 69, 69, 71, 76, 77, 79, 80, 81, 85, 86, 90, 91, 94, 95, 99, 99, 105, 107, 109, 113, 113, 119, 119, 120, 121, 124, 125, 128, 132, 134, 154, 156, 161, 162, 174, 177, 182, 187, 210, 212, 217, 217, 221, 221, 225, 227, 228, 229, 229, 232, 233, 235, 236, 237, 238, 240, 240, 242, 243, 248, 254, 258, 262, 267, 268, 269, 272, 277, 284, 286, 289, 292, 293, 302, 312, 314, 314, 314], "ζ = 1/2": [73, 73, 75, 75, 77, 77, 77, 77, 79, 79, 80, 80, 84, 84, 84, 84, 89, 89, 90, 90, 99, 99, 100, 100, 104, 104, 117, 117, 132, 132, 139, 139, 143, 143, 147, 147, 162, 162, 163, 163, 171, 171, 173, 173, 216, 216, 217, 217, 222, 222, 222, 222, 232, 232, 233, 233, 243, 243, 244, 244, 245, 245, 248, 248, 249, 249, 259, 259, 263, 263, 267, 267, 273, 273, 276, 276, 290, 290, 293, 293, 307, 307, 307, 307]}, "(0, 0, ζ)": {"ζ = 0": [0, 0, 0, 46, 49, 50, 52, 54, 58, 58, 61, 66, 67, 68, 71, 73, 73, 78, 78, 79, 80, 83, 83, 94, 97, 97, 108, 113, 115, 117, 123, 130, 132, 134, 135, 146, 155, 158, 161, 163, 180, 185, 192, 197, 201, 202, 205, 208, 210, 213, 213, 216, 219, 220, 220, 224, 228, 228, 231, 231, 231, 234, 234, 235, 236, 238, 239, 251, 257, 262, 266, 270, 278, 280, 294, 296, 304, 310, 310, 312, 326, 332, 335, 337], "ζ = 1/4*": [14, 16, 27, 39, 43, 53, 53, 58, 59, 59, 61, 66, 67, 68, 69, 71, 71, 77, 78, 79, 80, 80, 83, 87, 98, 104, 105, 113, 116, 118, 121, 128, 132, 135, 137, 144, 155, 158, 162, 164, 181, 184, 193, 197, 199, 204, 204, 208, 208, 210, 215, 217, 218, 220, 221, 224, 227, 227, 229, 230, 233, 234, 236, 236, 237, 238, 239, 248, 259, 262, 266, 269, 278, 280, 294, 296, 305, 309, 309, 310, 327, 331, 335, 337], "ζ = 1/2": [27, 27, 31, 31, 52, 52, 56, 56, 59, 59, 62, 62, 65, 65, 68, 68, 69, 69, 78, 78, 82, 82, 89, 89, 97, 97, 112, 112, 117, 117, 124, 124, 135, 135, 140, 140, 157, 157, 164, 164, 182, 182, 195, 195, 201, 201, 206, 206, 209, 209, 217, 217, 219, 219, 224, 224, 227, 227, 228, 228, 234, 234, 237, 237, 238, 238, 242, 242, 261, 261, 267, 267, 279, 279, 295, 295, 307, 307, 309, 309, 329, 329, 336, 336]}}, "density_of_states": {"bin_width_cm-1": 20, "percent_of_modes": [0, 1, 3, 12, 12, 7, 7, 4, 5, 2, 7, 14, 8, 7, 5, 5, 2]}, "mean_frequency_cm-1": 177, "mean_frequency_by_element_cm-1": {"Ba": 96, "Tm": 107, "S": 232}, "debye_temperature_of_the_mean_frequency_K": 339, "widest_gap_cm-1": 0, "zero_point_energy_meV_per_atom": 32.9, "vibrational_free_energy_meV_per_atom": {"50 K": 32, "100 K": 28, "200 K": 10, "298 K": -20, "600 K": -153, "1000 K": -388}, "vibrational_entropy_J_per_K_mol_atoms": {"50 K": 3.7, "100 K": 11.3, "200 K": 24.2, "298 K": 33.1, "600 K": 49.9, "1000 K": 62.5}, "isochoric_heat_capacity_J_per_K_mol_atoms": {"50 K": 7.1, "100 K": 15.0, "200 K": 21.4, "298 K": 23.2, "600 K": 24.5, "1000 K": 24.8}, "isochoric_specific_heat_at_298_K_J_per_g_K": 0.269, "mean_on_site_force_constant_N_per_m": {"Ba": 83, "Tm": 141, "S": 108}, "rms_displacement_along_one_axis_at_298_K_Å": {"Ba": 0.089, "Tm": 0.082, "S": 0.087}, "rms_displacement_along_one_axis_at_0_K_Å": {"Ba": 0.038, "Tm": 0.034, "S": 0.051}, "rms_displacement_by_axis_at_298_K_Å": {"Ba": {"a": 0.089, "b": 0.084, "c": 0.094}, "Tm": {"a": 0.086, "b": 0.077, "c": 0.082}, "S": {"a": 0.088, "b": 0.083, "c": 0.089}}}, "ground_state": {"method": "r²SCAN+rVV10", "program": "our DFT code", "energy_above_hull_meV_per_atom": 0, "magnetic_order_without_4f_moments": "none"}, "notes_on_the_results": {"notes": ["The zone's boundary is listed only where a wave doubles the cell. The softest mode there has 57% of its kinetic energy on Tm, 23% on Ba and 20% on S, and moves the atoms mostly along a.", "The spectrum has no gap wider than 6 cm⁻¹."]}, "run_times": {"this_property": ["Our DFT code, r²SCAN+rVV10 single point, 115 runs: from 19 s (28 atoms, 48 k-points) to 2.1 min (56 atoms, 24 k-points) on 16 vCPUs (AMD EPYC), summing to 1.9 h.", "Our DFT code, r²SCAN DFPT permittivity and Born charges with their ground state (28 atoms, 24 k-points, 160-point k-mesh for the field's response in a reduced basis): 10 min on 16 vCPUs (AMD EPYC).", "phonopy, phonon spectrum and thermal properties from given force constants (28 atoms): 7 s on 4 vCPUs (AMD EPYC).", "phonopy, phonon density of states from given force constants (28 atoms): 3 s on 4 vCPUs (AMD EPYC).", "phonopy, phonon dispersion from given force constants (28 atoms): 2 s on 4 vCPUs (AMD EPYC).", "Together these used 33 vCPU-hours."]}}